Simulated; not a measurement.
{"formula": "Rb3UF8", "space_group": "I4/mmm", "property": "magnetic ground state among collinear orders", "method": {"name": "r²SCAN+U (U = 1 eV on uranium)", "program": "dft", "known_error": "On oxides and halides of Ce and uranium we have tested it on only two measured magnets, which are too few to give its error."}, "notes": ["The moments are spins alone, and a site's is that within a sphere whose radius is about 0.4 of its atom's shortest bond.", "The values with spin–orbit coupling rest on a further run, with no atom moved and the spins started along c. All the others leave it out. A small change in an actinide's spin doesn't show that the coupling matters little.", "The moments on uranium are the spins alone, without the orbital moment, which opposes the spin and is usually as large or larger. The real moments on uranium, and their order, may be quite different, or they may vanish.", "In our tests on UO₂, CeO₂ and CeF₃, the gap in r²SCAN+U was about 1 to 3 eV too narrow (against the measured gaps in Chen and Kaltsoyannis, J. Phys. Chem. C 126, 11426, 2022; Lukens et al., Chemical Science, 2023; and Itoh et al., Journal of Luminescence, 2009).", "With spin–orbit coupling a gap in r²SCAN+U is usually too narrow, so it needn't be nearer the real one than the gap without."], "caution": "Some of these results are doubtful; see the notes after them.", "structure": {"cell": {"a": 6.163, "c": 12.165}, "sites": [["Rb", "2a", 0, 0, 0], ["Rb", "4d", 0, 0.5, 0.25], ["U", "2b", 0, 0, 0.5], ["F", "16m", 0.2062, 0.2062, 0.3952]], "relaxed_in": "r²SCAN+U (U = 1 eV on uranium)", "starting_structure": "a calculated one from the Alexandria database"}, "values": {"magnetic_order": "ferromagnetic", "kind_of_order_is_decided_in_this_method": false, "net_moment_μB_per_formula_unit": 1.0, "magnetisation_T": 0.05, "site_moments_μB": {"U": 0.87}, "with_spin_orbit": {"sizes_of_spin_moments_μB": {"U": 0.8}, "net_spin_moment_μB_per_formula_unit": 0.93}, "without_it_on_the_same_k_points": {"sizes_of_spin_moments_μB": {"U": 0.87}, "net_spin_moment_μB_per_formula_unit": 1.0}, "list_of_orders": [{"order": "spins opposed in all of the U–U pairs at 6.16 Å and half at 7.48 Å", "energy_meV_per_magnetic_atom": -0.2}, {"order": "spins opposed in none of the U–U pairs at 6.16 Å and all at 7.48 Å", "energy_meV_per_magnetic_atom": -0.1}, {"order": "parallel spins", "energy_meV_per_magnetic_atom": 0}, {"order": "spins opposed in half of the U–U pairs at 6.16 Å and half at 7.48 Å", "energy_meV_per_magnetic_atom": 0.0}]}, "ground_state": {"method": "r²SCAN+U", "program": "dft", "energy_above_hull_meV_per_atom": 0}, "notes_on_the_results": {"notes": ["By their coarse meshes of k-points, the list's energies can be several meV off.", "The lowest orders that were compared lie within 1 meV per magnetic atom of each other, so in this method the crystal would order only below about 10 K, if at all, unless other pairs of spins couple more strongly.", "The magnetic order is undecided, since the lowest states are too close to rank with confidence. One of them has opposed spins and no net moment, and the values are for another.", "This is the lowest state found from five collinear starts. The list's distances and energies, per U, are from rougher runs with fewer k-points, on the structure relaxed from parallel spins. With the full k-points, and relaxed only where that promised a gain, the best other state lies within 0.1 meV per U of it. The list leaves out the state without moments, which lies at +871.", "The electrons with a U may settle in several states, and this is the lowest that a search found in this cell. The orbitals with a U have less symmetry than the starting structure, and the atoms were free to follow. A run that starts from free atoms' orbitals, with high parallel spins, ends instead in a metal. That lies 35 meV per atom above the lowest state that a search of the orbitals finds, with both on a starting guess that a learned potential had relaxed and DFT hadn't."]}}